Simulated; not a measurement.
{"formula": "SrMgSi", "space_group": "Pnma", "property": "point defect", "of": {"defect": "P on Si's site"}, "method": {"name": "HSE06 supercell at one k-point, with the atoms held where r²SCAN left them after a search in PBEsol, and corrected for its size", "program": "VASP 6.6.1, with our DFT code for the band gap and the permittivities, and pydefect 0.10.1 for the correction"}, "notes": ["Only the nearest neighbours are listed, so longer bonds may be left out.", "A shallow level's depth isn't the hybrid's own, since the model takes its mass and permittivity from the study in r²SCAN.", "The remaining notes are on the crystal's structure and ground state.", "A real form can lie above another if it is made at high pressure or temperature. DFT can also misrank two forms, as r²SCAN puts rutile above anatase, and hcp Co above bcc."], "caution": "Some of these results are doubtful; see the notes after them.", "values": {"host_band_gap_eV": 0.35, "stable_charges": [1, 0], "transition_levels": [{"charges": "+1/0", "above_valence_band_eV": 0.35, "below_conduction_band_eV": 0.0, "kind": "shallow donor"}]}, "structure": {"cell": {"a": 7.82, "b": 4.597, "c": 8.476}, "sites": [["Sr", "4c", 0.0139, 0.25, 0.1843], ["Mg", "4c", 0.1427, 0.25, 0.5646], ["Si", "4c", 0.2824, 0.25, 0.8923]], "relaxed_in": "r²SCAN", "starting_structure": "a calculated one from the Materials Project"}, "ground_state": {"method": "r²SCAN", "program": "our DFT code", "energy_above_hull_meV_per_atom": 12, "magnetic_order": "none"}, "notes_on_the_results": {"notes": ["Charges from +1 to −1 were calculated, in a supercell of 48 atoms whose images lie 11.5 Å apart. There, at one mean-value k-point, away from Γ, VASP relaxed ten defect structures with PBEsol, and then, with r²SCAN, the best at each charge that the defect held. A relaxation stops, often at its first step in the second functional, once it is predicted to gain under 4 meV more in the first or 8 meV in the second, and that gain is counted. One that runs out of steps may have up to 50 meV left. The size correction (after Kumagai and Oba) uses a static permittivity of 24 to 30 by axis, from our DFT code's perturbation theory with r²SCAN. That functional gives this crystal a direct gap of only 0.27 eV, so the permittivity is a rough one, from a coarse k-mesh that avoids the points of high symmetry.", "VASP then ran HSE06 on two of the defect's structures and on the perfect cell, with the atoms held. Those are the states that were stable in r²SCAN or might become so, and the hybrid hasn't tested any other charge. The valence-band top is the perfect cell's highest level, moved by r²SCAN's step from its k-point to the true top, and the gap of 0.4 eV is HSE06's by our DFT code.", "As the Fermi level rises through the gap, the defect's charge goes from +1 to 0. (+1/0) is shallow: no deeper state of its electron was found, and a hydrogen-like model with a calculated band mass of 0.4 free-electron masses binds it by under 0.01 eV. No negative state was found to be stable in the gap.", "Counting from the valence-band top, the study from r²SCAN's energies, in the same gap, has (+1/0) shallow, under 0.01 eV from the conduction-band bottom by a hydrogen-like model.", "At a charge of +1, it has 4 Mg at 2.78 to 3.05 Å and 5 Sr at 3.21 to 3.35 Å, where Si had 4 Mg at 2.79 to 2.98 Å and 5 Sr at 3.25 to 3.33 Å.", "In HSE06 some of the charge is in a band at a charge of 0, so that state is left out.", "At a charge of −1 the extra electrons spread widely from each of the search's usual starting structures that settled in PBEsol, whose conduction band lies too low. So four distorted starting structures were relaxed again at a k-point where that band lies 0.25 eV higher. None gave a settled structure with those electrons localised in the gap. A DX centre isn't ruled out.", "These further numbers aren't settled. A state at a charge of 0 isn't counted, since some of the charge is in a band. If it is counted, then by HSE06's own states, at +1 and 0, (+1/0) lies 0.22 eV inside the conduction band. The energy of so spread an electron depends on the cell. At its one k-point, the perfect crystal's lowest empty level lies 0.43 eV above the conduction-band bottom, and the electron gains up to 0.11 eV by exchange with itself.", "The remaining notes are on the crystal's structure and ground state.", "The crystal lies 12 meV per atom above another structure of this formula, one built by analogy with a form of BaMgSi, in space group P4/nmm.", "In r²SCAN, a gap as narrow as this crystal's is often half the real one, or less."], "on_the_method": {"known_error": "Twenty donors' levels were 0.13 eV from measured ones on average, but the eight deeper than 0.1 eV were 0.3 off and the worst 1.2."}}, "run_times": {"this_property": ["Our DFT code, r²SCAN single point (12 atoms, 45 k-points): 5 s on 4 vCPUs (AMD EPYC).", "Our DFT code, HSE06 single point with band energies, 2 runs (12 atoms, 54 k-points, bands at 4 k-points): 80 to 91 s each on 16 vCPUs (Intel Xeon).", "Our DFT code, r²SCAN single point with band energies (12 atoms, 72 k-points, bands at 4 k-points): 7 s on 4 vCPUs (AMD EPYC).", "Our DFT code, r²SCAN DFPT permittivity and Born charges with their ground state (12 atoms, 45 k-points): 98 s on 16 vCPUs (Intel Xeon).", "Our DFT code, r²SCAN DFPT Γ-point phonons with their ground state (12 atoms, 45 k-points): 7.0 min on 16 vCPUs (Intel Xeon).", "pydefect, finite-size charge corrections, 10 runs: 2 to 3 s each on 4 vCPUs, summing to 27 s.", "Its runs, timed or not, include those on the perfect crystal, and the semilocal search for the defect's structures."]}}